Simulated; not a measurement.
{"formula": "GaAlSb2", "space_group": "P-4m2", "property": "pair of antisites", "of": {"defect": "Al and Ga on each other's sites", "charge": 0}, "method": {"name": "r²SCAN+rVV10 supercell, relaxed in a fixed cell", "program": "dft", "known_error": "It wasn't checked against measurement; in seven tests a larger cell changed it by up to 0.34 eV, and may change it by more where the two atoms aren't neighbours or leave their sites."}, "notes": ["Two nearby atoms of unlike elements, from among Al, Ga and Sb, were exchanged in a supercell of 64 atoms that repeats every 12.3 Å, and all atoms were relaxed in the fixed cell.", "Only the neutral defect was calculated, though in a crystal with a gap a charged one may cost less.", "The values leave out spin–orbit coupling.", "The remaining notes are on the crystal's structure and ground state.", "Without spin–orbit coupling, a narrow gap in r²SCAN+rVV10 of a compound of Sb, Te, Hg or Tl can be too wide as well as too narrow.", "With spin–orbit coupling a gap in r²SCAN+rVV10 is usually too narrow, so it needn't be nearer the real one than the gap without."], "caution": "Some of these results are doubtful; see the notes after them.", "structure": {"cell": {"a": 4.338, "c": 6.129}, "sites": [["Ga", "1a", 0, 0, 0], ["Al", "1c", 0.5, 0.5, 0.5], ["Sb", "2g", 0, 0.5, 0.2487]], "relaxed_in": "r²SCAN+rVV10", "starting_structure": "an ordered model of a disordered alloy, made by putting other elements into a structure from the Materials Project or the Crystallography Open Database and relaxing it with the learned potential PET-OMat"}, "values": {"energy_to_exchange_two_nearby_atoms_eV": -0.01}, "ground_state": {"method": "r²SCAN+rVV10", "program": "dft", "energy_above_hull_meV_per_atom": 4, "magnetic_order": "none"}, "notes_on_the_results": {"notes": ["The cheapest pair is Al–Ga (4.34 Å), whose exchange takes −0.01 eV. Since that is below zero, the crystal is lower with some atoms exchanged than in this order.", "The mean distance to the atoms that were nearest to each site goes from 2.66 to 2.65 Å with Ga on Al's site (4 Sb) and from 2.65 to 2.66 Å with Al on Ga's site (4 Sb).", "The crystal's gap in r²SCAN+rVV10 is 0.74 eV, and the swap leaves no level deep in it, and no free electrons or holes.", "A learned potential (PET-OMat) gave DFT its first guess, and found no other low minimum by pushing the atoms around this pair, leaving aside any in which it goes back. Further pairs were relaxed only with that potential, which puts Ga–Sb (2.65 Å) and Al–Sb (2.66 Å) higher, though it can misrank them."]}, "run_times": {"this_property": ["The learned potential PET-OMat, relaxations of a supercell with an antisite pair (64 atoms, 3 defect positions): 24 s on 16 vCPUs (Intel Xeon).", "r²SCAN+rVV10 relaxation in a fixed cell, 2 runs (64 atoms, 9 k-points, 4 steps): 55 to 58 s each on 16 vCPUs (AMD EPYC).", "r²SCAN+rVV10 single point, 3 runs (64 atoms): from 71 s (9 k-points, spin-polarised) to 98 s (3×3×3 k-mesh) on 16 vCPUs (AMD EPYC), summing to 4.2 min.", "r²SCAN+rVV10 single point, 2 runs (4 atoms): 5 s (144 k-points) and 7 s (432 k-points) on 4 vCPUs.", "Together these used 1.7 vCPU-hours.", "Its runs, timed or not, include those on the perfect crystal."]}}